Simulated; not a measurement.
{"formula": "Ga2Se3", "space_group": "Imm2", "property": "Seebeck coefficient against doping and temperature", "of": {"carriers": "holes"}, "method": {"name": "Boltzmann equation at a constant relaxation time, on r²SCAN's bands with spin–orbit coupling and without rVV10", "program": "The DFT code and BoltzTraP2 26.3.1", "known_error": "In our only tests with gaps over 1 eV in r²SCAN, on three oxides and TiCoSb, whose gaps reach 2.2 eV, it fell short of all 14 measured coefficients, typically by a third."}, "notes": ["BoltzTraP2 interpolated the bands from 240 k-points that symmetry leaves distinct, and misses further points near the edges by about 1 meV.", "Each mass is that of one parabolic band with as many holes and the same conductivity or Seebeck coefficient.", "While one sign of carrier conducts, the coefficient depends on how the relaxation time changes with energy, and not on its length. The second set of values has scattering in proportion to the density of states, which in doped crystals missed measurements by more, nearly always falling short, and sometimes had the wrong sign.", "The highest power factor is sought among the dopings of 10¹⁷ to 10²¹ per cm³ that give the coefficient the carriers' own sign, and leave the Fermi level within 0.5 eV of the gap.", "Doping only moves the Fermi level in the static crystal's bands, which is crude at 10²¹ per cm³. Phonon drag and polarons are left out, and whether the crystal can be so doped or so heated isn't calculated."], "caution": "Some of these results are doubtful; see the notes after them.", "values": {"net_doping_per_cm3": [1e+18, 1e+19, 1e+20, 1e+21], "seebeck_coefficient_microvolt_per_K": {"300 K": [548, 352, 169, 39], "600 K": [637, 439, 245, 76], "900 K": [668, 484, 288, 105]}, "seebeck_coefficient_with_scattering_by_density_of_states_microvolt_per_K": {"300 K": [490, 295, 122, 18], "600 K": [585, 388, 198, 45], "900 K": [403, 436, 244, 76]}, "seebeck_coefficient_by_axis_microvolt_per_K": {"a": {"300 K": [550, 354, 172, 41], "600 K": [641, 443, 249, 82], "900 K": [680, 489, 293, 111]}, "b": {"300 K": [521, 324, 138, 15], "600 K": [594, 396, 202, 30], "900 K": [548, 434, 237, 48]}, "c": {"300 K": [548, 351, 168, 26], "600 K": [628, 430, 234, 46], "900 K": [622, 462, 264, 63]}}, "conductivity_over_relaxation_time_1e18_per_ohm_m_s": {"300 K": [0.034, 0.34, 3.4, 30], "600 K": [0.033, 0.33, 3.3, 28], "900 K": [0.031, 0.31, 3.0, 26]}, "conductivity_over_relaxation_time_by_axis_1e18_per_ohm_m_s": {"a": {"300 K": [0.082, 0.82, 8.3, 77], "600 K": [0.081, 0.81, 8.1, 73], "900 K": [0.078, 0.77, 7.7, 69]}, "b": {"300 K": [0.0062, 0.061, 0.55, 2.3], "600 K": [0.0045, 0.045, 0.41, 2.1], "900 K": [0.0036, 0.033, 0.31, 1.8]}, "c": {"300 K": [0.014, 0.14, 1.4, 11], "600 K": [0.013, 0.13, 1.3, 9.2], "900 K": [0.011, 0.11, 1.1, 7.7]}}, "undoped_seebeck_coefficient_microvolt_per_K": {"600 K": -580, "900 K": -394}, "undoped_seebeck_coefficient_with_scattering_by_density_of_states_microvolt_per_K": {"600 K": -914, "900 K": -605}, "undoped_seebeck_coefficient_by_axis_microvolt_per_K": {"a": {"600 K": -296, "900 K": -192}, "b": {"600 K": -904, "900 K": -646}, "c": {"600 K": -815, "900 K": -585}}, "undoped_conductivity_over_relaxation_time_1e18_per_ohm_m_s": {"600 K": 0.00011, "900 K": 0.0072}, "undoped_conductivity_over_relaxation_time_by_axis_1e18_per_ohm_m_s": {"a": {"600 K": 0.00016, "900 K": 0.011}, "b": {"600 K": 7.1e-05, "900 K": 0.0042}, "c": {"600 K": 9.9e-05, "900 K": 0.0062}}, "undoped_carriers_of_each_sign_per_cm3": {"600 K": 630000000000000.0, "900 K": 4.7e+16}, "fermi_level_below_the_valence_band_top_eV": {"300 K": [-0.1, -0.04, 0.04, 0.22], "600 K": [-0.25, -0.13, 0.0, 0.21], "900 K": [-0.43, -0.25, -0.06, 0.2]}, "conductivity_mass_in_electron_masses": {"300 K": [0.83, 0.83, 0.83, 0.94], "600 K": [0.86, 0.86, 0.87, 1.0], "900 K": [0.92, 0.92, 0.93, 1.1]}, "seebeck_mass_in_electron_masses": {"300 K": [1.5, 1.5, 1.6, 1.3], "600 K": [1.5, 1.5, 1.5, 1.3], "900 K": [1.4, 1.4, 1.4, 1.3]}, "highest_power_factor_over_relaxation_time_1e10_W_per_m_K2_s": {"300 K": 10, "600 K": 24, "900 K": 35}, "doping_at_that_power_factor_per_cm3": {"300 K": 2e+20, "600 K": 3e+20, "900 K": 4e+20}, "seebeck_coefficient_at_that_power_factor_microvolt_per_K": {"300 K": 124, "600 K": 157, "900 K": 168}, "gap_of_these_bands_eV": 1.1}, "structure": {"cell": {"a": 3.834, "b": 11.57, "c": 5.556}, "sites": [["Ga", "4d", 0, 0.1599, 0], ["Se", "2a", 0, 0, 0.2563], ["Se", "4d", 0, 0.3412, 0.2237]], "relaxed_in": "r²SCAN+rVV10", "starting_structure": "a calculated one from the Materials Project"}, "ground_state": {"method": "r²SCAN+rVV10", "program": "dft", "energy_above_hull_meV_per_atom": 7, "magnetic_order": "none"}, "notes_on_the_results": {"notes": ["The undoped crystal's own electrons and holes change the coefficient by 10 μV/K or more up to 10¹⁸ per cm³ at 900 K, and the second set's often at heavier doping and lower temperature too. Those values hang on the gap, and on giving electrons and holes the same relaxation time. r²SCAN usually makes a gap too narrow. HSE06 gives these bands a gap of 1.61 eV.", "The bands have a gap of 1.10 eV, against a gap of 1.10 eV without spin–orbit coupling.", "Within 0.3 eV of their top, the valence bands have maxima at the zone-boundary point k = (0, 1, 0) (one valley). Here k is in the reciprocal axes of the conventional cell. Valleys with a barrier of under 15 meV between them count as one.", "The undoped values hang on the gap, and the coefficient above all on the assumption that electrons and holes have the same relaxation time. At 600 and 900 K they hold only for a perfect crystal, since a real one's defects can outnumber so few carriers. At 600 K the coefficient can be tens of μV/K off, since the sums count no state over 18 kT from the Fermi level. At 300 K the gap is too wide for the sums to give them.", "The values without an axis are for grains of all orientations side by side. It can conduct under 5% as well along b as it does at best, so the coefficient there is of little use, and a few carriers of the other sign can set it.", "The remaining notes are on the crystal's structure and ground state.", "The crystal lies 7 meV per atom above another structure of this formula, a measured one (COD 2020137) in space group Cc.", "At its size, the gap in r²SCAN+rVV10 is typically 20 to 40% too narrow, by our tests, and can be under half the real one."]}, "run_times": {"this_property": ["r²SCAN single point, 2 runs (5 atoms): 5 s (64 k-points) and 13 s (320 k-points) on 4 vCPUs (AMD EPYC).", "r²SCAN single point with band energies, 2 runs (5 atoms, 64 k-points): 7 s (bands at 8 k-points) and 10 s (bands at 96 k-points) on 4 vCPUs (AMD EPYC).", "r²SCAN+SOC single point with band energies, 3 runs (5 atoms, 64 k-points): from 11 s (bands at 65 k-points) to 17 s (bands at 107 k-points) on 16 vCPUs (AMD EPYC), summing to 42 s.", "r²SCAN+SOC single point with band energies (5 atoms, 64 k-points, bands at 13 k-points): 16 s on 4 vCPUs (AMD EPYC).", "BoltzTraP2, band interpolation and Boltzmann transport (5 atoms, 12 bands, 240 irreducible k-points): 25 s on 4 vCPUs (AMD EPYC).", "BoltzTraP2, band interpolation and search for valleys (5 atoms, 12 bands, 240 irreducible k-points): 13 s on 4 vCPUs (AMD EPYC).", "Together these used 17 vCPU-minutes."]}}